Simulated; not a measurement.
{"formula": "MoMn3Pd12", "space_group": "P4/mmm", "property": "magnetocrystalline anisotropy and orbital moments", "method": {"name": "r²SCAN with spin–orbit coupling, in the projected form, by second variation, summed by tetrahedra", "program": "dft", "known_error": "On 20 ferromagnetic metals in our tests, given their measured structures and orders, it had the measured easy direction for 16 and the anisotropy constant within a factor of two for 10, but another order can reverse its sign. r²SCAN has no unique form for spins that can tilt. On 60 random magnets with small cells, in the DFT code but with smearing, older PAW data and coarser k-meshes, the spin–orbit part in its multicollinear form, which we trust less, differed from the projected form's by a median of 21%, and had the other sign for 6. In the projected form, second variation came within 10% of self-consistent runs for 56 of the 58 of those that had both."}, "notes": ["These values belong to the calculated collinear order, which may well not be the real one, and another order would have others.", "The anisotropy field is 2K/M, the magnetic hardness is √(K/μ₀M²), and the bound on the energy product is for a coercivity as large as that field.", "The anisotropy is for 0 K, and includes the dipolar energy. We haven't tested the orbital moments against measurements.", "An element's sites are numbered as they come in the structure.", "The remaining notes are on the crystal's structure and ground state.", "r²SCAN can give a metal moments that are too large, or that the real one lacks, and can choose the wrong order."], "caution": "The crystal's structure or ground state is in some doubt; see the notes after the results.", "values": {"anisotropy_constant_MJ_per_m3": 0.33, "anisotropy_energy_meV_per_magnetic_atom": 0.17, "easy_axis": "c", "direction_is_clear_of_the_k_point_error": true, "anisotropy_field_T": 1.2, "magnetic_hardness_parameter": 0.9, "bound_on_the_energy_product_kJ_per_m3": 102, "spin_magnetisation_T": 0.72, "orbital_moments_μB": {"spins along c": {"Mo": -0.005, "Mn1": 0.011, "Mn2": 0.014, "Pd2": 0.023, "Pd3": 0.01, "Pd4": 0.002, "Pd5": 0.015}, "spins along a": {"Mo": 0.0, "Mn1": 0.011, "Mn2": 0.014, "Pd2": 0.027, "Pd3": 0.007, "Pd4": 0.002, "Pd5": 0.015}}}, "structure": {"cell": {"a": 3.896, "c": 15.662}, "sites": [["Mo", "1a", 0, 0, 0], ["Mn", "1b", 0, 0, 0.5], ["Mn", "2g", 0, 0, 0.2534], ["Pd", "1c", 0.5, 0.5, 0], ["Pd", "1d", 0.5, 0.5, 0.5], ["Pd", "2h", 0.5, 0.5, 0.2485], ["Pd", "4i", 0, 0.5, 0.1215], ["Pd", "4i", 0, 0.5, 0.3752]], "relaxed_in": "r²SCAN", "starting_structure": "a calculated one from the Alexandria database"}, "ground_state": {"method": "r²SCAN", "program": "dft", "energy_above_hull_meV_per_atom": 8, "magnetic_order": "ferromagnetic", "kind_of_order_is_decided_in_this_method": false}, "notes_on_the_results": {"notes": ["Spin–orbit coupling is added to the collinear state by second variation. In r²SCAN the spin moments within atomic spheres are Mo 0.20, Mn1 4.15, Mn2 4.21, Pd2 0.28, Pd3 0.16, Pd4 0.06, Pd5 0.22 μB.", "The easy axis is c. Spins at right angles to it, along a, cost 0.165 meV per magnetic atom more, so K = 0.334 MJ/m³, to within about 0.059 from the k-points and how they are summed.", "In meV per magnetic atom, the energy along a less that along c is made of +0.139 from spin–orbit coupling in second variation with smearing, +0.058 from removing the smearing and −0.032 from the dipolar fields between the atoms (without a sample's shape). Half the change in each element's spin–orbit energy is Mo +0.000, Mn +0.015, Pd +0.126. That splits what two elements cause together equally between them, and would add up to the first part if second order were exact.", "Orbital moments are means over a site's atoms, projected on orthogonalised (Löwdin) atomic orbitals, in second variation, and positive where parallel to the atom's spin.", "The dipolar part is summed over the spin density of the run without spin–orbit coupling. It leaves out each atom's field on itself, taking an atom to be all the points that lie nearest to it.", "In its projected form, r²SCAN sees the spin density only along the direction that is being tested, so a tilt of the spins away from that direction has no exchange field.", "The finest k-mesh has 1,600 points. The directions' energies are summed on it by tetrahedra, which have no smearing but converge more slowly with the k-mesh. The density, the spin and orbital moments and the elements' shares have a Gaussian smearing of 0.1 eV. The PAW data and the cutoff, of 528 eV, are the defaults of the DFT code.", "The remaining notes are on the crystal's structure and ground state.", "The magnetic order is undecided, since the lowest states are too close to rank with confidence."]}, "run_times": {"this_property": ["r²SCAN single point (16 atoms, 200 k-points, spin-polarised): 63 s on 8 vCPUs (Intel Xeon).", "NumPy and SciPy, dipolar sum over the spin density: 12 s on 8 vCPUs (Intel Xeon).", "r²SCAN single point with force-theorem magnetic anisotropy, continued from the converged state (16 atoms, 200 k-points, 1,600-point k-mesh for the non-self-consistent bands, spin-polarised): 8.2 min on 8 vCPUs (Intel Xeon).", "Together these used 76 vCPU-minutes."]}}